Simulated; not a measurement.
{"formula": "HoCoB5O10", "space_group": "P2_1/c", "property": "refractive index and optical absorption", "method": {"name": "r²SCAN+U by independent particles, moved to HSE06's gap, without excitons, local fields, phonons or spin–orbit coupling", "program": "our DFT code", "known_error": "We have no test on magnets or with 4f electrons held in the core, and in our tests on 54 other crystals with direct gaps over 1.2 eV, it missed the refractive index measured below the gap by 3% on average."}, "notes": ["In a magnet one shift for all transitions is crude, and those within an ion's own shell, which colour many such crystals, are missing. The 4f electrons of Ho are held in the core, so every transition from or to them is missing, and the real crystal can absorb light below these onsets.", "The onsets share the error of HSE06's gap. In our tests on 44 magnetic insulators of 3d metals, HSE06 missed the measured gap, mostly an edge of absorption, by 0.7 eV on average, and was usually too wide.", "Coordinates of k are in the reciprocal axes of the conventional cell.", "The remaining notes are on the crystal's structure and ground state.", "Ho is calculated as trivalent, with its 4f electrons held in the core, so their moment and levels are left out. Its PAW file is pslibrary's, regenerated with an added f projector that was set by agreement with VASP.", "In our tests on oxides, the gap in r²SCAN with a U missed measured ones by 0.5 eV on average, and was about as often too wide as too narrow.", "r²SCAN+U can choose the wrong magnetic order, or give one to a crystal that really has none."], "caution": "The crystal's structure or ground state is in some doubt; see the notes after the results.", "structure": {"cell": {"a": 8.484, "b": 7.591, "c": 12.187, "beta": 129.92}, "sites": [["Ho", "4e", 0.0589, 0.1843, 0.2418], ["Co", "4e", 0.4684, 0.5967, 0.8692], ["B", "4e", 0.0825, 0.6752, 0.6023], ["B", "4e", 0.151, 0.6024, 0.9893], ["B", "4e", 0.2801, 0.0325, 0.0569], ["B", "4e", 0.3356, 0.5729, 0.252], ["B", "4e", 0.4748, 0.188, 0.9097], ["O", "4e", 0.0245, 0.7322, 0.9764], ["O", "4e", 0.0999, 0.1113, 0.921], ["O", "4e", 0.114, 0.5564, 0.8686], ["O", "4e", 0.1874, 0.7038, 0.2258], ["O", "4e", 0.2295, 0.5281, 0.6481], ["O", "4e", 0.3053, 0.5325, 0.1201], ["O", "4e", 0.31, 0.0932, 0.7988], ["O", "4e", 0.3307, 0.6245, 0.5104], ["O", "4e", 0.4191, 0.1519, 0.4274], ["O", "4e", 0.4589, 0.1478, 0.1416]], "relaxed_in": "r²SCAN+U (U = 2.3 eV on Co)", "starting_structure": "a measured one from the Crystallography Open Database"}, "values": {"refractive_index_at_long_wavelengths": 1.75, "electronic_permittivity": 3.06, "refractive_index_at_589_nm": 1.76, "refractive_index_at_589_nm_by_polarisation": {"at 13° from a": 1.74, "along b": 1.77, "at 53° from c": 1.78}, "birefringence_at_long_wavelengths": 0.037, "birefringence_at_589_nm": 0.039, "abbe_number": 72, "onset_of_direct_absorption_at_1_per_μm_eV": 5.06, "onset_above_band_gap_eV": 0.02, "onset_of_direct_absorption_at_10_per_μm_eV": 7.81, "direct_absorption_at_589_nm_per_μm": 0, "efficiency_of_an_ideal_solar_cell_0.5_μm_thick_by_direct_absorption_percent": 0.0}, "ground_state": {"method": "r²SCAN+U", "program": "our DFT code", "energy_above_hull_meV_per_atom": 2, "magnetic_order_without_4f_moments": "ferromagnetic", "kind_of_order_is_decided_in_this_method": false}, "notes_on_the_results": {"notes": ["Every transition is moved up by 1.12 eV, which makes the least direct gap 5.06 eV, as in HSE06. That is also its band gap, to within 0.02 eV.", "The transition across r²SCAN+U's least direct gap, at a point near k = (0.4, 0, −0.22), is weak: its Kane energy 2|p|²/m is 0.02 eV, as a mean over polarisations. Several states lie at each end, and the Kane energy is summed over those at one end. No transition at that point up to 3.0 eV higher has a mean Kane energy of 1 eV.", "Some polarisation reaches 1 per μm at 5.06 eV, and each has done so by 5.75 eV. But they don't all reach it at once until 5.96 eV.", "Up to 12 eV, the mean ε₂, smoothed by 0.1 eV, has a peak of 3.6 at 10.9 eV.", "The remaining notes are on the crystal's structure and ground state.", "The magnetic order is undecided, since the lowest states are too close to rank with confidence."]}, "run_times": {"this_property": ["Our DFT code, HSE06 single point with band energies (68 atoms, 12 k-points, bands at 9 k-points, spin-polarised): 22 min on 32 vCPUs (AMD EPYC).", "Our DFT code, r²SCAN+U single point with independent-particle optics (68 atoms, 72 k-points, 36-point k-mesh for the optics, 406 bands, k·p interpolation between the k-points, spin-polarised): 3.4 min on 16 vCPUs (Intel Xeon).", "Our DFT code, r²SCAN+U single point with independent-particle optics (68 atoms, 72 k-points, 1 k-point for the optics, 139 empty bands, spin-polarised): 4.2 min on 16 vCPUs (AMD EPYC).", "Together these used 14 vCPU-hours."]}}